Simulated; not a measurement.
{"formula": "AgMnIrO6", "space_group": "P-31c", "property": "magnetocrystalline anisotropy and orbital moments", "method": {"name": "r²SCAN with spin–orbit coupling, by second variation with a local stand-in for r²SCAN's exchange–correlation kernel in the spins' response", "program": "dft", "known_error": "On 20 ferromagnetic metals in our tests, given their measured structures and orders, it had the measured easy direction for 15 and the anisotropy constant within a factor of two for 10, but another order can reverse its sign."}, "notes": ["These values belong to the calculated collinear order, which may well not be the real one, and another order would have others.", "The finest k-mesh has 2,048 points, with 118 empty bands and a smearing of 0.1 eV.", "The remaining notes are on the crystal's structure and ground state.", "Without a U, r²SCAN can turn an insulating oxide or halide with moments into a metal.", "The magnetic orders were compared without spin–orbit coupling, which is strong on Ir, and can change which is lowest.", "r²SCAN can give a metal moments that are too large, or that the real one lacks, and can choose the wrong order."], "caution": "The crystal's structure or ground state is in some doubt; see the notes after the results.", "structure": {"cell": {"a": 5.036, "c": 9.296}, "sites": [["Ag", "2b", 0, 0, 0], ["Mn", "2c", "1/3", "2/3", 0.25], ["Ir", "2d", "2/3", "1/3", 0.25], ["O", "12i", 0.0045, 0.3756, 0.1381]], "relaxed_in": "r²SCAN", "starting_structure": "a calculated one from the Alexandria database"}, "values": {"anisotropy_constant_MJ_per_m3": null}, "ground_state": {"method": "r²SCAN", "program": "dft", "energy_above_hull_meV_per_atom": 50, "magnetic_order": "ferrimagnetic", "kind_of_order_is_decided_in_this_method": false}, "notes_on_the_results": {"notes": ["None of the figures below is given as a value, since it is an oxide or a halide that comes out as a metal, which is often false and then spoils the anisotropy.", "Spin–orbit coupling is added to the collinear state by second variation. In r²SCAN the spin moments within atomic spheres are Mn 2.39, Ir −0.69, O −0.11 μB. The net spin moment gives μ₀M = 0.11 T. The magnetic atoms are taken to be those of Mn and Ir.", "The easy axis comes out as c. Spins at right angles to it, along [1 −1 0], cost 8.03 meV per magnetic atom more, so K = 25.20 MJ/m³, to within about 0.05 from the k-points and their smearing.", "Orbital moments within atomic spheres, in second variation, with the spins along c and then along [1 −1 0], and positive where parallel to the atom's spin: Mn −0.034 and −0.019; Ir −0.029 and −0.006; O 0.004 and 0.003 μB.", "In the calculated order, spins are opposed in all of the Ir–Mn pairs at 2.91 Å. The real crystal's pattern can be another.", "The remaining notes are on the crystal's structure and ground state.", "The magnetic order is undecided, since the lowest states are too close to rank with confidence.", "The Ir ions lie on a symmetry axis and, by a rough count from the net moment, may have their d level partly filled. Uniform strains that split it led to no clearly lower state, but no run started from a Jahn–Teller distortion that alternates from ion to ion. So r²SCAN could have missed a gap that needs such a distortion, or an order of the orbitals or charges."]}, "run_times": {"this_property": ["r²SCAN single point with force-theorem magnetic anisotropy, 2 runs (18 atoms, 256 k-points, spin-polarised): 48 s and 1.8 min (2,048-point k-mesh for the non-self-consistent bands) on 16 vCPUs (AMD EPYC).", "pymatgen, Ewald sums of magnetic dipoles: 1 s on 4 vCPUs (AMD EPYC).", "Together these used 42 vCPU-minutes."]}}